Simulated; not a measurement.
{"formula": "AgCrO4", "space_group": "P2_1/c", "property": "band gap", "method": {"name": "HSE06, without phonons or spin–orbit coupling", "program": "dft", "known_error": "We have no test on such magnets, and in our tests on 44 magnetic insulators of 3d metals HSE06 missed the measured gap by 0.7 eV on average."}, "notes": ["Coordinates of k are in the reciprocal axes of the conventional cell.", "The remaining notes are on the crystal's structure and ground state.", "r²SCAN+rVV10 can choose the wrong magnetic order, or give one to a crystal that really has none."], "caution": "The crystal's structure or ground state is in some doubt; see the notes after the results.", "values": {"band_gap_eV": 1.43, "gap_type": "indirect", "valence_top_at": "zone-boundary point k = (0.5, 0, 0)", "conduction_bottom_at": "Γ", "least_direct_gap_eV": 1.56, "least_direct_gap_at": "zone-boundary point k = (0.5, 0, 0)", "sizes_of_the_largest_moments_within_atomic_spheres_μB": {"Ag": 0.49}}, "structure": {"cell": {"a": 5.48, "b": 8.19, "c": 8.55, "beta": 124.51}, "sites": [["Ag", "4e", 0.0814, -0.0203, 0.3371], ["Cr", "4e", 0.3762, 0.1945, 0.1444], ["O", "4e", 0.2117, 0.0687, 0.9679], ["O", "4e", 0.1853, 0.1259, 0.5861], ["O", "4e", 0.3944, 0.1149, 0.3293], ["O", "4e", 0.2927, 0.7307, 0.2964]], "relaxed_in": "r²SCAN+rVV10", "starting_structure": "a calculated one from the Alexandria database"}, "ground_state": {"method": "r²SCAN+rVV10", "program": "dft", "energy_above_hull_meV_per_atom": 66, "band_gap_eV": 0.25, "magnetic_order": "antiferromagnetic"}, "notes_on_the_results": {"notes": ["The remaining notes are on the crystal's structure and ground state.", "The crystal's relaxation moved far from the starting structure.", "The crystal's strongest bonds, judged by their lengths, formed layers before its relaxation, and now form a three-dimensional network.", "Another structure of this formula, one from the Materials Project in space group Cmcm, lies 6 meV per atom below the crystal."]}, "run_times": {"this_property": ["HSE06 single point with band energies, 2 runs (24 atoms, 24 k-points, bands at 5 k-points, spin-polarised): 72 to 75 s each on 16 vCPUs (AMD EPYC)."]}}